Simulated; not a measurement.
{"formula": "FrPbAs", "space_group": "R3m", "property": "spin–orbit splittings at the band edges", "method": {"name": "r²SCAN with spin–orbit coupling", "program": "dft", "known_error": "In our tests on 11 semiconductors with no atom heavier than tellurium, r²SCAN's split-off energies were typically 5% under the measured ones (in Carrier and Wei, arXiv:cond-mat/0403409), while its gaps are usually too narrow, and its spin splittings have had only one test against measurement (Sakano et al., arXiv:1205.3005)."}, "notes": ["The bands, and so the gap, were made self-consistent with spin–orbit coupling, with no atom moved.", "Coordinates of k are in the reciprocal axes of the conventional cell.", "The remaining notes are on the crystal's structure and ground state.", "Nearly all the compounds of Fr from which the hull is built are copies of like elements' compounds, so a missing competing phase is likelier than usual.", "The ground state's two gaps alone don't show whether spin–orbit coupling has inverted the bands.", "Without spin–orbit coupling, the gap in r²SCAN+rVV10 of a compound of Pb, Bi or Po can be far wider than the real one, as it is in PbTe and Bi₂Te₃.", "With spin–orbit coupling a gap in r²SCAN+rVV10 is usually too narrow, unless the bands are inverted, so it needn't be nearer the real one than the gap without."], "caution": "Some of these results are doubtful; see the notes after them.", "values": {"r²SCAN_gap_without_the_coupling_eV": 0.68, "r²SCAN_gap_with_the_coupling_eV": 0.37, "valence_top_at": "near k = (0.05, 0.05, 1.5)", "conduction_bottom_at": "near k = (0.04, 0.04, 1.5)", "valence_spin_splitting_meV": 200, "conduction_spin_splitting_meV": 460, "conduction_spin_splitting_coefficient_α_eV_Å": 2.2}, "structure": {"cell": {"a": 4.355, "c": 20.867}, "sites": [["Fr", "3a", 0, 0, 0], ["Pb", "3a", 0, 0, 0.484], ["As", "3a", 0, 0, 0.2139]], "relaxed_in": "r²SCAN+rVV10", "starting_structure": "a guess, made by putting other elements into another crystal's structure, with its cell estimated from like compounds, by learned potentials and a fit to DFT's volumes"}, "ground_state": {"method": "r²SCAN+rVV10", "program": "dft", "energy_above_hull_meV_per_atom": 0, "magnetic_order": "none"}, "notes_on_the_results": {"notes": ["In so narrow a gap the coupling may have inverted the bands, which this calculation doesn't check.", "Without the coupling, neither edge is a threefold level that lies clear of the other bands, so no split-off energy is given.", "Spins at the valence edge: the band's two branches lie 200 meV apart. The edge lies 0.154 Å⁻¹ from the zone-boundary point k = (0, 0, 1.5), where time reversal makes them meet, and 570 meV higher than the band there. That is more than the splitting, so the edge has been moved by something else, and no linear coefficient describes it. Close to that point the band's branches part by 2αk, with α of 0.19 eV Å across [0 0 1] and next to nothing along it, which doesn't count as the edge's.", "Spins at the conduction edge: the band's two branches lie 465 meV apart. The edge lies 0.109 Å⁻¹ from the zone-boundary point k = (0, 0, 1.5), where time reversal makes them meet, and 169 meV lower than the band there. Near that point they part by 2αk, with a linear coefficient α of 2.19 eV Å across [0 0 1] and next to nothing along it. The spins circle round the point at right angles to k, in Rashba's pattern. Their component along any one axis makes up at most 50% of their squared length, with each direction of k weighted by its splitting squared. Rashba's pattern makes up 100% of the spins' squared length, with the same weights."]}, "run_times": {"this_property": ["r²SCAN single point, 2 runs (3 atoms): 7 s (108 k-points) and 17 s (392 k-points) on 4 vCPUs (Intel Xeon).", "r²SCAN single point with band energies, 4 runs (3 atoms, 196 k-points): from 15 s (bands at 42 k-points) to 36 s (bands at 151 k-points) on 4 vCPUs (Intel Xeon), summing to 91 s.", "r²SCAN+SOC single point with band energies (3 atoms, 196 k-points, with a search for the band edges over many further k-points): 24 s on 16 vCPUs (AMD EPYC).", "Together these used 14 vCPU-minutes."]}}